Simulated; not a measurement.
{"formula": "Sc4Co3Ag", "space_group": "P4/mmm", "property": "Bader charges", "method": {"name": "r²SCAN, with Bader's analysis of the density", "program": "our DFT code", "known_error": "In our tests on over 100 crystals, our DFT code's and VASP's mean charges of an element differed by 0.01 e in the median, and by about 0.3 e at most, in perchlorates, where our DFT code's match a calculation with all the electrons."}, "notes": ["Sites are numbered by element in the order of the structure's list, and are given only where an element's atoms differ by 0.05 e or more.", "A Bader charge is not an oxidation state: in a salt it's usually smaller, and in an alloy it also counts how the atoms share the space.", "Our own script averages the atoms' charges, and gives any maximum of the density on a bond between two like atoms of a non-metal or metalloid to those atoms.", "Electrons between the atoms, as in an electride, count as an atom's unless the density has a maximum there.", "The remaining notes are on the crystal's structure and ground state.", "r²SCAN puts the magnetic metals Cr, Fe and Co too low in energy beside many of their compounds, so one that has been made can seem unstable, most of all where that element is among its competing phases.", "r²SCAN can give a metal moments that are too large, or that the real one lacks, and can choose the wrong order."], "values": {"mean_charges_e": {"Sc": 1.44, "Co": -1.52, "Ag": -1.17}, "charges_of_unlike_sites_e": {"Co1": -1.48, "Co2": -1.55}, "mean_basin_volumes_Å3": {"Sc": 11.2, "Co": 21.0, "Ag": 25.7}}, "structure": {"cell": {"a": 3.163, "c": 13.334}, "sites": [["Sc", "2g", 0, 0, 0.1167], ["Sc", "2g", 0, 0, 0.3496], ["Co", "1c", 0.5, 0.5, 0], ["Co", "2h", 0.5, 0.5, 0.239], ["Ag", "1d", 0.5, 0.5, 0.5]], "relaxed_in": "r²SCAN", "starting_structure": "a guess, made by putting other elements into another crystal's structure, and relaxing or resizing it with learned potentials"}, "ground_state": {"method": "r²SCAN", "program": "our DFT code", "energy_above_hull_meV_per_atom": 1, "magnetic_order": "antiferromagnetic"}, "run_times": {"this_property": ["Our DFT code, r²SCAN single point with Bader charges (16 atoms, 338 k-points, spin-polarised): 52 s on 16 vCPUs (AMD EPYC)."]}}